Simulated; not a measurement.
{"title": "The residual resistivity of Cu3Al (space group Pmmn) with Al on sites of Cu, 6.2 for each 100 of all its sites, which is 8% of its Cu sites", "composition, at.%": {"Al": 31.2, "Cu": 68.8}, "the perfect crystal": "Cu3Al (space group Pmmn), Pmmn (59)", "series": ["The residual resistivity of Cu3Al (space group Pmmn) with Al on sites of Cu", "The residual resistivity of Cu3Al (space group Pmmn) with defects, about 6 for each 100 of all the crystal's sites", "The residual resistivity of aluminides with Al on sites of the other element, about 6 for each 100 of all the crystal's sites"], "method": "The Kubo–Greenwood formula, summed by our own script on the levels and velocities of plane-wave PAW DFT in VASP 6.6.1, in r²SCAN, PBEsol and LDA, all on structures that PBEsol relaxed at 400 eV on 2×2×2 k-points. Each method has one self-consistent run on each cell, on 8 other inequivalent k-points, at 400 eV, with a Gaussian smearing of 0.1 eV and the PBE PAW datasets Al and Cu. The runs have no spin, and no moments were tried. A periodic cell conducts perfectly by itself, so each one's conductivity, as a mean over directions, was summed with an added scattering rate η of 0.1 to 0.5 eV (a Lorentzian's half width), and fitted to 1/(ρ + aη) + cη. The result is the cells' mean ρ, and the extrapolation is our own. The atoms are at rest, so it leaves out phonons, as well as grain boundaries, surfaces, spin–orbit coupling and localisation beyond the cell.", "structures found by": "Three supercells of different shapes each had 48 Al and 144 Cu sites. In each, 12 random Cu atoms were replaced by Al. Each cell was shaken and relaxed on the learned potential PET-MAD, and PBEsol then relaxed its atoms and its cell. The disorder is frozen in, and wasn't annealed. We didn't calculate whether the crystal would hold so much, or would hold it in this form, so a real film may instead have other defects, clusters or a second phase.", "our tests": "We compared about 680 of our results with about 3 defects for each 100 sites, in PBEsol, with the dilute limit by another method and program, which they needn't match exactly. In hosts with ample carriers, about 530 defects with no spin gave a median of 0.99 times that limit, with four fifths between 0.78 and 1.22 times, and all between 0.3 and 2.5. Another 70 weak scatterers, whose limit is under 5 µΩ·cm, gave 0.8 to 2.3 times, and 34 that were run with spin 0.2 to 1.9. In semimetals and other hosts with few carriers, 46 gave 0.1 to 3.3 times. That leaves out the cases that we call unresolved and ten whose guests lay in another place, and no larger amount was compared. The functionals share these errors, so their spread is no bound on them.", "lab check": "This method narrowly passed its lab check on crystals. r²SCAN (or PBEsol, for three with moments) was off by a factor of 1.32 on average, where our limit for passing is 1.35, against the measured residual resistivities of 21 crystals with 2 to 26% of vacancies or solutes. It gave 0.6 to 1.3 times the measured value, but 3.5 times for one nitride whose perfect crystal is unstable. It put in the right order all ten pairs that differ only in amount, and whose measured values differ by over 20%. None had interstitials or exchanged atoms, and none was of NiAl, TiN, Ru, Mo, Rh or Ir.", "results": {"r²SCAN": {"the residual resistivity, in µΩ·cm": 11.2, "the same from each cell alone, µΩ·cm": [11.8, 12.6, 9.2], "the same from η of 0.2 to 0.6 eV, µΩ·cm": 12.9, "the same for the perfect crystal, which should give zero, µΩ·cm": 0.5, "states at the Fermi level, per eV and atom": 0.25, "the perfect crystal's states there": 0.29}, "PBEsol": {"the residual resistivity, in µΩ·cm": 10.3, "the same from each cell alone, µΩ·cm": [10.9, 11.3, 8.6], "the same from η of 0.2 to 0.6 eV, µΩ·cm": 12.1, "the same for the perfect crystal, which should give zero, µΩ·cm": 0.6, "states at the Fermi level, per eV and atom": 0.26, "the perfect crystal's states there": 0.31}, "LDA": {"the residual resistivity, in µΩ·cm": 9.9, "the same from each cell alone, µΩ·cm": [10.5, 10.9, 8.3], "the same from η of 0.2 to 0.6 eV, µΩ·cm": 11.6, "the same for the perfect crystal, which should give zero, µΩ·cm": 0.6, "states at the Fermi level, per eV and atom": 0.26, "the perfect crystal's states there": 0.31}}, "the methods' range, as % of their mean": 12, "the resistivity over the number of defects for each 100 of all the sites, µΩ·cm": {"r²SCAN": 1.8, "PBEsol": 1.6, "LDA": 1.6}, "each element's rough share of the states at the Fermi level within the atoms' spheres, in r²SCAN, %": {"Al": 13, "Cu": 87}, "the relaxed cells, in PBEsol": {"density, g/cm³": 7.08, "the perfect crystal's density, g/cm³": 7.58, "swelling over the perfect crystal with as many sites, % by volume (unsure by 0.5 points or more)": 2.6, "the largest principal strain of any cell against the perfect crystal, at equal volumes, % (unsure by up to 2 points)": 1.2, "rms move of the atoms from their sites, Å": 0.07, "shortest and typical distance from an atom of the first element to the nearest of the second, Å": {"Al–Al": [2.61, 2.7], "Al–Cu": [2.45, 2.52], "Cu–Cu": [2.49, 2.55]}}, "the first cell": {"vectors, Å": [[-8.338, -10.367, 0.01], [-8.352, 5.204, -9.058], [8.343, -5.178, -9.034]], "atoms, Å": [["Al", -12.59, -5.24, -6.06], ["Al", -10.44, -2.53, -7.62], ["Al", -2.09, -9.07, -14.27], ["Al", -8.35, -5.16, -10.42], ["Al", -6.19, -2.52, -12.02], ["Al", -8.35, -3.8, -12.85], ["Al", -8.26, -5.22, -6.07], ["Al", -6.34, -2.51, -7.52], ["Al", 0.0, -10.36, -10.57], ["Al", 1.95, -7.79, -12.08], ["Al", -0.01, -5.17, -15.07], ["Al", -6.27, 2.61, -7.53], ["Al", -4.17, -10.29, -10.67], ["Al", -2.08, -7.72, -11.93], ["Al", -4.03, -10.29, -5.96], ["Al", -2.08, -7.75, -7.53], ["Al", -12.52, -5.18, -10.53], ["Al", -2.16, -7.71, -2.95], ["Al", -4.17, -5.22, -10.66], ["Al", -2.07, -2.59, -12.06], ["Al", -4.17, -5.2, -5.95], ["Al", -2.0, -2.52, -7.52], ["Al", -4.18, -3.86, -8.35], ["Al", -4.17, -5.32, -1.59], ["Al", -1.95, -2.61, -3.03], ["Al", 4.17, -7.77, -10.51], ["Al", -4.18, -1.28, -3.91], ["Al", -4.17, -5.26, -14.97], ["Al", -2.03, -2.52, -16.54], ["Al", -4.17, -3.96, -17.31], ["Al", -4.17, 0.01, -10.55], ["Al", -10.51, -7.81, -12.01], ["Al", -4.18, 0.07, -6.19], ["Al", -10.43, -7.76, -7.54], ["Al", 4.18, -5.08, -10.63], ["Al", -10.43, -7.76, -3.02], ["Al", 0.01, -10.38, -6.19], ["Al", 2.02, -7.73, -7.5], ["Al", 0.0, -5.18, -10.57], ["Al", 2.09, -2.6, -12.06], ["Al", -0.09, -5.25, -6.05], ["Al", 1.94, -2.58, -7.64], ["Al", 2.09, -3.98, -5.22], ["Al", -6.24, -11.65, -5.22], ["Al", -8.36, 0.03, -10.55], ["Al", -6.27, 2.62, -11.87], ["Al", -8.35, -10.35, -10.56], ["Al", -6.18, -7.84, -12.0], ["Al", -8.34, -6.54, -12.84], ["Al", -0.13, 0.02, -6.09], ["Al", -6.25, -7.68, -7.62], ["Al", -6.26, -8.95, -5.21], ["Al", -0.01, 0.0, -1.51], ["Al", -6.27, -7.7, -2.86], ["Al", -0.01, 0.01, -15.06], ["Al", -6.26, -7.75, -16.57], ["Al", -4.09, -0.12, -15.01], ["Al", -1.96, -12.94, -7.48], ["Al", 4.18, -3.93, -8.28], ["Al", -4.17, -11.57, -8.32], ["Cu", -4.17, -7.81, -15.07], ["Cu", -10.42, -5.15, -7.52], ["Cu", -12.52, -3.89, -8.29], ["Cu", -4.18, -6.49, -17.31], ["Cu", -2.09, -6.49, -14.3], ["Cu", -8.35, -2.57, -10.57], ["Cu", -6.32, -5.17, -12.06], ["Cu", -8.35, -1.27, -12.81], ["Cu", -6.25, -3.86, -9.79], ["Cu", -6.27, -1.26, -9.79], ["Cu", -8.37, -2.6, -6.03], ["Cu", -6.23, -5.12, -7.55], ["Cu", -8.35, -3.84, -8.29], ["Cu", -8.37, -1.26, -8.31], ["Cu", -6.25, -3.86, -5.28], ["Cu", -6.27, -1.26, -5.29], ["Cu", 0.0, -7.76, -10.52], ["Cu", -6.26, -5.15, -3.04], ["Cu", -8.38, -3.89, -3.8], ["Cu", -0.02, -6.47, -12.83], ["Cu", 2.11, -9.07, -9.78], ["Cu", 2.11, -6.46, -9.79], ["Cu", 0.01, -2.59, -15.05], ["Cu", -6.29, 0.03, -7.56], ["Cu", -8.37, 1.32, -8.29], ["Cu", -0.01, -1.26, -17.33], ["Cu", -6.26, 1.29, -5.28], ["Cu", 2.06, -1.29, -14.3], ["Cu", -4.16, -7.75, -10.5], ["Cu", -2.07, -10.35, -12.05], ["Cu", -4.15, -9.06, -12.86], ["Cu", -4.18, -6.52, -12.81], ["Cu", -2.09, -9.07, -9.76], ["Cu", -2.09, -6.44, -9.75], ["Cu", -4.17, -7.76, -6.02], ["Cu", -2.08, -10.35, -7.54], ["Cu", -4.18, -9.03, -8.28], ["Cu", -4.16, -6.44, -8.29], ["Cu", -2.05, -9.04, -5.23], ["Cu", -2.1, -6.48, -5.25], ["Cu", -12.53, -2.61, -10.5], ["Cu", -10.4, -5.16, -12.05], ["Cu", -4.17, -9.06, -3.73], ["Cu", -4.2, -6.5, -3.79], ["Cu", -10.44, -3.88, -9.79], ["Cu", -10.44, -1.24, -9.79], ["Cu", -4.15, -2.6, -10.56], ["Cu", -2.09, -5.17, -12.08], ["Cu", -4.18, -3.87, -12.83], ["Cu", -4.16, -1.3, -12.81], ["Cu", -2.09, -3.88, -9.79], ["Cu", -2.08, -1.28, -9.81], ["Cu", -4.17, -2.58, -6.1], ["Cu", -2.12, -5.14, -7.53], ["Cu", -4.18, -1.3, -8.33], ["Cu", -2.08, -3.87, -5.27], ["Cu", -2.1, -1.27, -5.28], ["Cu", -2.08, -5.16, -3.03], ["Cu", -4.17, -3.82, -3.76], ["Cu", -2.11, -3.88, -0.73], ["Cu", 6.23, -6.45, -9.79], ["Cu", -4.18, -2.65, -15.09], ["Cu", -2.1, -5.14, -16.56], ["Cu", 4.17, -6.51, -8.27], ["Cu", -2.09, -3.89, -14.31], ["Cu", -2.06, -1.3, -14.29], ["Cu", -4.18, 2.61, -10.53], ["Cu", -2.1, 0.0, -12.08], ["Cu", -4.21, 1.32, -12.84], ["Cu", -12.53, -6.47, -12.81], ["Cu", -10.42, -9.06, -9.79], ["Cu", -10.43, -6.46, -9.78], ["Cu", -12.51, -7.76, -6.03], ["Cu", -2.11, 0.03, -7.6], ["Cu", -4.18, 1.34, -8.34], ["Cu", -12.51, -6.47, -8.3], ["Cu", -10.44, -9.05, -5.27], ["Cu", -10.42, -6.46, -5.29], ["Cu", -4.18, -12.91, -10.53], ["Cu", -2.08, -0.01, -3.03], ["Cu", -4.17, 1.31, -3.83], ["Cu", -4.17, -11.67, -12.83], ["Cu", -2.09, -14.24, -9.77], ["Cu", -2.1, -11.63, -9.78], ["Cu", -0.01, -7.79, -6.03], ["Cu", -6.24, -5.15, -16.57], ["Cu", 0.01, -9.05, -8.34], ["Cu", -0.01, -6.47, -8.31], ["Cu", -6.27, -3.89, -14.31], ["Cu", -6.27, -1.3, -14.3], ["Cu", 0.01, -2.58, -10.54], ["Cu", 2.09, -5.2, -12.07], ["Cu", 0.01, -3.88, -12.81], ["Cu", 0.0, -1.3, -12.81], ["Cu", 2.09, -3.9, -9.8], ["Cu", -6.25, -11.61, -9.79], ["Cu", 0.03, -2.6, -6.0], ["Cu", 2.09, -5.17, -7.5], ["Cu", -0.03, -3.9, -8.31], ["Cu", 0.0, -1.24, -8.33], ["Cu", -8.37, 2.62, -10.51], ["Cu", -6.26, 0.03, -12.03], ["Cu", 0.04, -3.9, -3.78], ["Cu", 0.03, -1.28, -3.79], ["Cu", -6.28, 1.3, -9.75], ["Cu", -14.61, -6.43, -9.73], ["Cu", -8.34, -7.75, -10.56], ["Cu", -6.27, -10.38, -12.07], ["Cu", -8.35, -9.07, -12.8], ["Cu", -6.25, -9.07, -9.76], ["Cu", -6.25, -6.44, -9.81], ["Cu", -8.34, -7.77, -6.04], ["Cu", -6.25, -10.32, -7.44], ["Cu", -8.33, -9.04, -8.31], ["Cu", -8.35, -6.48, -8.29], ["Cu", -6.25, -6.45, -5.27], ["Cu", -0.02, -12.96, -10.53], ["Cu", -6.25, -10.34, -2.99], ["Cu", -8.34, -9.05, -3.77], ["Cu", -8.34, -6.49, -3.78], ["Cu", -14.61, -3.88, -9.76], ["Cu", 2.09, -11.63, -9.73], ["Cu", -8.32, -7.76, -15.06], ["Cu", -6.29, -10.34, -16.57], ["Cu", -8.34, -9.05, -17.34], ["Cu", 0.02, -11.66, -8.34], ["Cu", -6.27, -9.07, -14.29], ["Cu", -6.27, -6.48, -14.29], ["Cu", 4.15, -2.59, -6.09], ["Cu", 6.26, -5.16, -7.53], ["Cu", -2.1, 1.31, -14.31], ["Cu", -10.42, -6.46, -14.28]]}, "run_times": ["relaxations with the learned potential PET-MAD, and not DFT, 4 runs (192 atoms): 22 to 43 s each on 4 vCPUs (AMD EPYC, Intel Xeon).", "PBEsol relaxation, in VASP, 4 runs (192 atoms): 1,257 to 3,421 s each on 32 vCPUs (AMD EPYC).", "r²SCAN single point with optical matrix elements, in VASP, 6 runs (192 atoms): 1,990 to 3,602 s each on 32 vCPUs (AMD EPYC, Intel Xeon).", "PBEsol single point with optical matrix elements, in VASP, 6 runs (192 atoms): 1,241 to 2,064 s each on 32 vCPUs (AMD EPYC, Intel Xeon).", "LDA single point with optical matrix elements, in VASP, 6 runs (192 atoms): 1,315 to 2,552 s each on 32 vCPUs (AMD EPYC, Intel Xeon)."]}